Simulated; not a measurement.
{"formula": "Cr2Pd8Si", "space_group": "Immm", "property": "electric field gradients and quadrupole couplings", "method": {"name": "r²SCAN", "program": "our DFT code", "known_error": "In our tests on 74 crystals, none a known magnet or with a U, 83 quadrupole couplings lay typically 10% from the measured ones, but small ones can be far off, and in four salts with nearly degenerate d orbitals Fe's Mössbauer splittings were mostly 1.6 to 3 times too large."}, "notes": ["The gradients are for atoms at rest. Vzz is the tensor's principal value of largest size. A coupling is the size of eQVzz/h, for the isotope's tabulated quadrupole moment Q (Stone, IAEA, INDC(NDS)-0833, 2021). A site's number counts its element's sites in the structure's order.", "The gradients are those of the magnetic state, whose order, uneven filling of the orbitals or slight distortion can give a site a gradient or an asymmetry that the structure's symmetry forbids. Where it makes a site's atoms differ, the largest is given. An NQR line leaves out the hyperfine field of that order, which would split it.", "The remaining notes are on the crystal's structure and ground state.", "r²SCAN puts the magnetic metals Cr, Fe and Co too low in energy beside many of their compounds, so one that has been made can seem unstable, most of all where that element is among its competing phases.", "A non-collinear magnetic order, of which none was calculated, may be lower.", "r²SCAN can give a metal moments that are too large, or that the real one lacks, and can choose the wrong order."], "caution": "Some of these results are doubtful; see the notes after them.", "structure": {"cell": {"a": 4.426, "b": 5.638, "c": 13.232}, "sites": [["Cr", "4i", 0, 0, 0.1897], ["Pd", "4g", 0, 0.2479, 0], ["Pd", "4j", 0.5, 0, 0.3149], ["Pd", "8l", 0, 0.2607, 0.3657], ["Si", "2c", 0.5, 0.5, 0]], "relaxed_in": "r²SCAN", "starting_structure": "a calculated one from the Alexandria database"}, "values": {"sites": {"Cr": {"Vzz_1e21_V_per_m2": 0.55, "asymmetry": 0.09, "Vzz_axis": "along c", "isotope": "53Cr", "quadrupole_coupling_size_MHz": 1.99, "highest_NQR_line_MHz": 0.996}, "Pd1": {"Vzz_1e21_V_per_m2": 1.82, "asymmetry": 0.61, "isotope": "105Pd", "quadrupole_coupling_size_MHz": 29.0, "highest_NQR_line_MHz": 8.2}, "Pd2": {"Vzz_1e21_V_per_m2": -1.75, "asymmetry": 0.52, "isotope": "105Pd", "quadrupole_coupling_size_MHz": 27.9, "highest_NQR_line_MHz": 7.99}, "Pd3": {"Vzz_1e21_V_per_m2": 3.37, "asymmetry": 0.07, "isotope": "105Pd", "quadrupole_coupling_size_MHz": 53.8, "highest_NQR_line_MHz": 16.1}, "Si": {"Vzz_1e21_V_per_m2": 4.23, "asymmetry": 0.32}}}, "ground_state": {"method": "r²SCAN", "program": "our DFT code", "energy_above_hull_meV_per_atom": 67, "magnetic_order": "antiferromagnetic"}, "notes_on_the_results": {"notes": ["By Löwdin's projections, Cr's d orbitals hold 4.86 electrons, and dxy + dx²−y² − (dxz + dyz)/2 − dz² is +0.01, with z along the axis of Vzz. These counts move charge from anions to cations, so they compare only between sites with like neighbours, and to about 0.03 electron. A positive imbalance makes Vzz more positive, but uneven p orbitals, which aren't counted, often outweigh it.", "The gradient at Pd1, Pd2 and Pd3 is what is left of large parts that cancel. In our repeats of gradients over 0.3 × 10²¹ V/m² that passed our other checks, our DFT code's and VASP's sizes differed by over a quarter at 3 of 36 sites of Pd and 12 of 55 of Pt.", "At Pd1, Pd2, Pd3 and Si, a coarser mesh of k-points may change the gradient by up to a quarter, or by 0.04 × 10²¹ V/m² where it is small.", "The remaining notes are on the crystal's structure and ground state.", "In its magnetic order, a distortion strains the crystal by up to 0.5% and shifts atoms by up to 0.02 Å, which is averaged out in the structure that is given."]}, "run_times": {"this_property": ["Our DFT code, r²SCAN single point with electric field gradients, 2 runs (22 atoms, spin-polarised): 72 s (288 k-points) and 97 s (576 k-points) on 16 vCPUs (Intel Xeon).", "Our DFT code, r²SCAN single point (22 atoms, 288 k-points, spin-polarised): 97 s on 16 vCPUs (Intel Xeon).", "Together these used 71 vCPU-minutes."]}}